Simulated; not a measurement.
{"formula": "CdC12N2H10Br2", "space_group": "P-1", "property": "surface energy and band edges", "of": {"face": "(0 1 -1)", "termination": "H, with Br at 0.12 Å beneath it as cut"}, "method": {"name": "r²SCAN+rVV10 on a slab, with HSE06 for the band edges that are marked so", "program": "dft", "known_error": "In our tests on ten faces, ionisation energies were on average 0.4 eV off in HSE06 and 0.8 in r²SCAN, and up to 1.1 and 1.7 too low (MgO), and seven faces' affinities 0.3 and 0.4 eV off on average, and up to 0.9 and 1.2; the surface energy is untested."}, "notes": ["The band edges are the crystal's own, and leave out the face's states in the gap.", "Layers, chains or molecules can stay where the learned potential left them, with forces under the limit, so the outer atoms' moves are unsure.", "The cut breaks only long contacts, 3.7 H–Br (2.78 Å) per nm², for the two new faces together.", "The slab is bare and stoichiometric. A learned potential (PET-OMat) chose its cut and starting positions, from which r²SCAN+rVV10 relaxed it, with its middle held. A reconstruction may have been missed.", "The remaining notes are on the crystal's structure and ground state.", "The gap in r²SCAN+rVV10 is typically 20 to 30% too narrow, by our tests."], "values": {"surface_energy_J_per_m2": 0.15, "ionisation_energy_eV": 5.95, "electron_affinity_eV": 3.46, "ionisation_energy_hse06_eV": 6.29, "electron_affinity_hse06_eV": 3.11, "gap_at_face_eV": 2.19, "filled_surface_states_above_valence_top_eV": 0.29, "tensile_surface_stress_averaged_over_directions_N_per_m": -0.1, "outer_atoms_move_out_from_slab_middle_A": {"H": 0.08}}, "structure": {"cell": {"a": 3.866, "b": 8.739, "c": 9.343, "alpha": 77.65, "beta": 86.9, "gamma": 82.24}, "sites": [["N", "2i", 0.0608, 0.8333, 0.8277], ["H", "2i", 0.1381, 0.3499, 0.0294], ["H", "2i", 0.1403, 0.5176, 0.2108], ["H", "2i", 0.176, 0.6258, 0.3904], ["H", "2i", 0.2823, 0.8492, 0.4724], ["H", "2i", 0.2613, 1.003, 0.6696], ["Cd", "1a", 0, 0, 0], ["C", "2i", 0.0447, 0.3107, 0.141], ["C", "2i", 0.0653, 0.5687, 0.4943], ["C", "2i", 0.0467, 0.4035, 0.2435], ["C", "2i", 0.068, 0.6528, 0.6122], ["C", "2i", 0.1862, 0.8012, 0.5819], ["C", "2i", 0.1757, 0.8869, 0.6908], ["Br", "2i", 0.5285, 0.8109, 0.1658]], "relaxed_in": "r²SCAN+rVV10", "starting_structure": "a measured one from the Crystallography Open Database", "slab": {"atoms": 81, "thickness_A": 16.9, "surface_cell": {"a": 3.87, "b": 14.09, "gamma": 96.9}}}, "ground_state": {"method": "r²SCAN+rVV10", "program": "dft", "energy_above_hull_meV_per_atom": 191, "magnetic_order": "none"}, "run_times": {"this_property": ["The learned potential PET-OMat, first guess at the structure, which DFT may not use (27 atoms): 18 s on 4 vCPUs (Intel Xeon).", "The learned potential PET-OMat, screening and relaxations of candidate slabs, 4 runs: from 2.9 min (at most 128 atoms, 1 face) to 16 min (at most 200 atoms, 1 face) on 16 vCPUs, summing to 37 min.", "r²SCAN+rVV10 relaxation in a fixed cell, 6 runs (cell with vacuum): from 24 s (81 atoms, 4 k-points, 6 steps) to 70 s (135 atoms, 4 k-points, 10 steps) on 16 vCPUs, summing to 3.8 min.", "r²SCAN+rVV10 single point, 11 runs: from 6 s (27 atoms, 48 k-points) to 67 s (162 atoms, 6 k-points, cell with vacuum) on 16 vCPUs, summing to 4.9 min.", "r²SCAN+rVV10 single point with band energies, 5 runs: from 5 s (27 atoms, 36 k-points, bands at 1 k-point) to 2.0 min (135 atoms, 9 k-points, bands at 17 k-points, cell with vacuum) on 16 vCPUs, summing to 4.6 min.", "HSE06 single point with band energies (27 atoms, 36 k-points, bands at 1 k-point): 26 s on 16 vCPUs (AMD EPYC).", "HSE06 single point, 3 runs (4 k-points, cell with vacuum): from 57 s (54 atoms) to 2.5 min (108 atoms) on 16 vCPUs (Intel Xeon), summing to 5.1 min.", "r²SCAN+rVV10 single point (27 atoms, 60 k-points): 10 s on 16 vCPUs (AMD EPYC).", "Together these used 15 vCPU-hours.", "These runs were for 3 cuts of its faces together."]}}